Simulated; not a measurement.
{"formula": "AlICl6", "space_group": "P2_1", "property": "spin–orbit splittings at the band edges", "method": {"name": "r²SCAN with spin–orbit coupling", "program": "dft", "known_error": "In our tests on 11 semiconductors with no atom heavier than tellurium, r²SCAN's split-off energies were typically 5% under the measured ones (in Carrier and Wei, arXiv:cond-mat/0403409), while its gaps are usually too narrow, and its spin splittings have had only one test against measurement (Sakano et al., arXiv:1205.3005)."}, "notes": ["The bands, and so the gap, were made self-consistent with spin–orbit coupling, with no atom moved.", "Coordinates of k are in the reciprocal axes of the conventional cell.", "The remaining notes are on the crystal's structure and ground state.", "The gap of a halide in r²SCAN+rVV10 is typically 25 to 35% too narrow, by our tests.", "With spin–orbit coupling a gap in r²SCAN+rVV10 is usually too narrow, so it needn't be nearer the real one than the gap without."], "structure": {"cell": {"a": 6.052, "b": 10.849, "c": 6.981, "beta": 97.88}, "sites": [["Al", "2a", 0.0867, 0, 0.0215], ["I", "2a", 0.4856, 0.3422, 0.3062], ["Cl", "2a", 0.1888, 0.1272, 0.8224], ["Cl", "2a", 0.1932, 0.8138, 0.9521], ["Cl", "2a", 0.1998, 0.04, 0.315], ["Cl", "2a", 0.2005, 0.3868, 0.4915], ["Cl", "2a", 0.2778, 0.4924, 0.0007], ["Cl", "2a", 0.3053, 0.714, 0.4681]], "relaxed_in": "r²SCAN+rVV10", "starting_structure": "a measured one from the Crystallography Open Database"}, "values": {"r²SCAN_gap_without_the_coupling_eV": 2.52, "r²SCAN_gap_with_the_coupling_eV": 2.4, "valence_top_at": "near k = (0.03, 0, −0.01)", "conduction_bottom_at": "near k = (0.31, 0, −0.04)", "valence_spin_splitting_meV": 4, "valence_spin_splitting_coefficient_α_eV_Å": 0.06, "conduction_spin_splitting_meV": 35}, "ground_state": {"method": "r²SCAN+rVV10", "program": "dft", "energy_above_hull_meV_per_atom": 9, "magnetic_order": "none"}, "notes_on_the_results": {"notes": ["Without the coupling, neither edge is a threefold level that lies clear of the other bands, so no split-off energy is given.", "Spins at the valence edge: the band's two branches lie 3.7 meV apart. The edge lies 0.033 Å⁻¹ from Γ, where time reversal makes them meet, and under 1 meV higher than the band there. Near Γ they part by 2αk, with a linear coefficient α of 0.06 eV Å roughly along [1 0 0] and next to nothing across it. The spins keep mostly to one axis, roughly along [1 0 0]. Their component along it makes up 97% of their squared length, with each direction of k weighted by its splitting squared.", "Spins at the conduction edge: the band's two branches lie 35 meV apart, with their spins roughly along [3 0 2]. The edge is a valley away from the k-points at which time reversal makes them meet, so it has no Rashba coefficient. Of such points the band comes nearest to the edge at the zone-boundary point k = (0.5, 0, 0), 15 meV higher, near which its branches part by 2αk, with α of 0.15 eV Å along [2 0 3], 0.06 along [0 1 0], and next to nothing at right angles to both."]}, "run_times": {"this_property": ["r²SCAN single point (16 atoms, 24 k-points): 13 s on 4 vCPUs (Intel Xeon).", "r²SCAN single point (16 atoms, 90 k-points): 26 s on 16 vCPUs (Intel Xeon).", "r²SCAN single point with band energies (16 atoms, 24 k-points, bands at 79 k-points): 21 s on 16 vCPUs (Intel Xeon).", "r²SCAN single point with band energies (16 atoms, 24 k-points, bands at 15 k-points): 28 s on 4 vCPUs (Intel Xeon).", "r²SCAN+SOC single point with band energies (16 atoms, 24 k-points, with a search for the band edges): 12 min on 16 vCPUs (AMD EPYC).", "Together these used 3.5 vCPU-hours."]}}